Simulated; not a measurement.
{"formula": "Cd4Te3S", "space_group": "Pmm2", "property": "orbital make-up of the electronic states", "method": {"name": "r²SCAN+rVV10, with Löwdin's projections of the states", "program": "our DFT code", "known_error": "In our tests on 61 crystals, our DFT code and VASP agreed within 0.05 eV on a centre and 1 point on a share nine times in ten, but another choice of orbitals often changes a share by 10 to 60% of itself, and typically moves a centre by 0.1 eV, or by 0.3 for an early metal's d and 0.7 for a metal's p."}, "notes": ["Our DFT code projects the states on free atoms' orbitals, made orthogonal by Löwdin's method, and our own script averages over energy, so counts and shares are approximate.", "A shell's centre is the mean energy of the middle 80% of its filled states, over all its element's atoms, and its marks are the means around their 10% and 90% points. Its count includes its share of the bonds, so a formally empty shell has one too.", "In our tests against measurement (in arXiv:1505.05245 and arXiv:2007.11150), r²SCAN put the d states of Zn and Cd 1.6 to 3.2 eV too high.", "Energies are from the valence-band top, and states are counted down to −17 eV. A shell may have gaps between its marks, so its centre is a mean and needn't be a level. Weight in a distant band can pull a mark far out, and the centre too.", "The shares of the highest filled and the lowest empty state are means over any states that are degenerate with them. Those within 0.3 eV can differ, since a flatter band nearby can outweigh that state.", "These states are calculated without spin–orbit coupling, which would split Te 5p.", "The remaining notes are on the crystal's structure and ground state.", "Without spin–orbit coupling, a narrow gap in r²SCAN+rVV10 of a compound of Sb, Te, Hg or Tl can be too wide as well as too narrow.", "With spin–orbit coupling a gap in r²SCAN+rVV10 is usually too narrow, so it needn't be nearer the real one than the gap without."], "caution": "Some of these results are doubtful; see the notes after them.", "structure": {"cell": {"a": 4.493, "b": 9.017, "c": 6.305}, "sites": [["Cd", "1a", 0, 0, 0], ["Cd", "1b", 0, 0.5, 0.0561], ["Cd", "2h", 0.5, 0.2697, 0.4989], ["Te", "1c", 0.5, 0, 0.2673], ["Te", "2g", 0, 0.2628, 0.7653], ["S", "1d", 0.5, 0.5, 0.2623]], "relaxed_in": "r²SCAN+rVV10", "starting_structure": "a calculated one, made by putting other elements into a structure from the Materials Project or the Crystallography Open Database and relaxing it with the learned potential PET-OMat"}, "values": {"filled_shells": {"Cd 4d": {"electrons_per_atom": 10.0, "centre_eV": -8.33, "lower_mark_eV": -8.5, "upper_mark_eV": -7.9}, "Te 5s": {"electrons_per_atom": 1.9, "centre_eV": -10.79, "lower_mark_eV": -11.2, "upper_mark_eV": -7.2}, "Te 5p": {"electrons_per_atom": 5.1, "centre_eV": -1.99, "lower_mark_eV": -4.5, "upper_mark_eV": -0.7}, "S 3p": {"electrons_per_atom": 5.2, "centre_eV": -2.79, "lower_mark_eV": -5.1, "upper_mark_eV": -1.3}}, "shares_within_0.3_eV_of_the_valence_band_top_percent": {"Te 5p": 86, "S 3p": 7, "Cd 4d": 4, "the rest": 3}, "shares_within_0.3_eV_of_the_conduction_band_bottom_percent": {"Te 5s": 16, "Te 5p": 8, "S 3p": 2, "the rest": 74}, "shares_of_the_highest_filled_state_percent": {"Te 5p": 90, "Cd 4d": 4, "S 3p": 4, "the rest": 2}, "shares_of_the_lowest_empty_state_percent": {"Te 5s": 19, "Te 5p": 1, "the rest": 80}}, "ground_state": {"method": "r²SCAN+rVV10", "program": "our DFT code", "energy_above_hull_meV_per_atom": 21, "magnetic_order": "none"}, "notes_on_the_results": {"notes": ["At the conduction-band bottom the band is so light that few k-points lie near it, so the shares within 0.3 eV of it may be off by 10 points.", "The rest of the states lies in shells that aren't named, such as most elements' outer s, or in no orbital, as between the atoms. At the conduction-band bottom it is so large that the named shells are a poor description. Most metals' empty p shells aren't projected on, so their neighbours' counts and shares take in part of that weight.", "The remaining notes are on the crystal's structure and ground state.", "Another structure of this formula, one from Alexandria in space group Pmn2_1, lies 7 meV per atom below the crystal."]}, "run_times": {"this_property": ["Our DFT code, r²SCAN+rVV10 single point with density of states (8 atoms, 140 k-points, 702-point k-mesh for the density of states): 30 s on 16 vCPUs (AMD EPYC)."]}}